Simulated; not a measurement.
{"fragment": "SiF3", "formula": "SiF3", "covered_by": "Si*, 16 in the cell, or 10.1 a nm²", "face": "PtSi(011)", "about": "Part of a network of reactions for the thermal atomic layer deposition of PtSi on itself. The slab was cut from the crystal at rev-vdW-DF2's lattice (a = 5.657, b = 3.626, c = 5.967 Å), and is 8.2 Å thick, with its lowest 50% of atoms held and Si outermost. In rev-vdW-DF2 it had the lowest surface energy of 37 endings of 9 low-index faces that aren't polar, each in its smallest cell, at chemical potentials midway between those of the film's equilibria with its two neighbouring solids. In rev-vdW-DF2's tests of this slab with Cl, CO and an adatom, a finer k-mesh than the energies' moved an energy of adsorption by up to 0.02 eV (1.4%), and more held layers by 0.11 eV (9.7%), where the percentages are of those energies' mean size.", "method": "Plane-wave PAW DFT in our DFT code. rev-vdW-DF2 made the structures and vibrations, from starts that learned potentials proposed, and r²SCAN+rVV10, optB88-vdW and RPBE are single points on those structures. optB88-vdW is close kin to rev-vdW-DF2, so their agreement shows little. RPBE has no dispersion, so it binds large fragments too weakly, to the slab and to each other. A star marks what is adsorbed. Energies are electronic, with no zero-point energy unless they say so. PET-MAD ran with D3 dispersion. The slab is Pt48Si48, with its lowest 48 atoms held, in a cell of 1.58 nm² by 25 Å, with a dipole correction. Its k-mesh is 2×2 shifted for structures and 2×2 shifted for energies, which are extrapolated from a Gaussian smearing of 0.2 eV. Each energy had a search for lower electronic states. rev-vdW-DF2's also tested for a magnet, and the other methods have spin only where it found one. In a bond or a structure the slab's atoms are marked (s) and the layer's (l), and z is from the slab's highest atom under the layer alone. Atoms count as bonded within 1.22 times the sum of their covalent radii plus 0.1 Å, and hollows of different stacking aren't told apart. Wavenumbers are with the slab held still, so by the reduced mass the stretch of a bond to one of its atoms is too low, by up to about half where that atom is much the lighter. The layer is held still too, so the stretch of a heavy atom's bond to one of its light atoms can be several times too low. The layer serves as the surface. Its atoms stay near their places in the lowest arrangement found in which all touch the slab, and none of the slab's moves by over about 1.8 Å. Each energy is taken against that layer alone. Whatever the equation names is added to the whole layer. Whether such a layer would form, or last at a process's temperature, isn't tested here.", "the_layer_alone_in_rev-vdW-DF2": {"copies_by_their_bonds": {"Si to 2 Pt and 1 Si": 7, "Si to 1 Pt and 1 Si": 6, "Si to 1 Pt": 1, "Si to 1 Pt and 2 Si": 1, "Si to 2 Pt": 1}, "contacts_of_bonding_length_between_copies": {"Si–Si": 17}}, "known_errors": ["Against 9 binding energies of H, O and small molecules on Ru, Rh and Ir, derived from measurements, the mean absolute error was 0.33 eV (29% of the mean size) in rev-vdW-DF2, 0.49 (43%) in r²SCAN+rVV10, 0.33 (29%) in optB88-vdW and 0.29 (25%) in RPBE. In rev-vdW-DF2, all of them were too strong. RPBE's error is mostly that of NH₃ and two alkanes, which it binds too weakly or not at all. In rev-vdW-DF2, 7 differences between them of over 0.2 eV (0.61 on average) were 25% off, and 100% had the right sign. So rev-vdW-DF2 missed our pass mark (0.2 eV and 25%, with differences under 50% off and 85% right in sign). Trends between faces are barely tested. No measured case had a halogen, a precursor or a large ligand, or was on Mo or a compound.", "That check is of clean faces. Among spectators only two values were checked, water's binding among O on Ru and CO's barrier to burning among O on Rh (with 0.44 of a layer, against the measured 0.5), and the mean absolute error was 0.18 eV (20% of the mean size) in rev-vdW-DF2, 0.33 (37%) in r²SCAN+rVV10, 0.18 (21%) in optB88-vdW and 0.27 (30%) in RPBE. These are too few for a pass.", "A lower arrangement may exist. A fragment that is no step's reactant has seldom had such a start.", "Of 161 random states and tops on covered faces, a search twice as long from another seed found one lower by over 0.1 eV for 29 (18%), by 1.12 eV at most, and only a higher one for 25. It found one for 1 of the 2 that had none.", "In 14 random cases with no spin in the narrower cells, VASP's r²SCAN+rVV10 gave the saddles' heights over their two ends within 0.008 eV of this program's on average (1.0% of their mean size), and 0.04 eV at worst."], "search": "The learned potential PET-MAD relaxed 112 starts, and then 64 changes to the lowest. Another learned potential relaxed the lowest again, with more starts. DFT relaxed 5 of the proposed structures.", "reaction": "3 HF(g) + SiH4(g) → SiF3* + 3.5 H2(g)", "its_energy_eV": {"covered": {"rev-vdW-DF2": -4.43, "r²SCAN+rVV10": -4.78, "optB88-vdW": -4.64, "RPBE": -3.68, "range": "1.10 eV, 25% of their mean size (0.35 eV without RPBE)", "signs": "agree"}, "clean": {"rev-vdW-DF2": -4.67, "r²SCAN+rVV10": -5.07, "optB88-vdW": -4.86, "RPBE": -3.95}}, "rise_from_the_clean_face_eV": {"rev-vdW-DF2": 0.24, "r²SCAN+rVV10": 0.3, "optB88-vdW": 0.22, "RPBE": 0.28, "range": "0.08 eV, 31% of their mean size (0.08 eV without RPBE)", "signs": "agree"}, "in_rev-vdW-DF2": {"bonded": "Si to 1 Si", "bonded_on_the_clean_face": "Si to 1 Si", "bonds_to_the_slab_Å": {"Si2–Si(l)": [2.33]}, "own_bonds_Å": {"F1–Si2": 1.6, "Si2–F3": 1.6, "Si2–F4": 1.6}, "bader_charge_e": -0.32, "bader_charges_e": {"F1": -0.84, "Si2": 2.23, "F3": -0.86, "F4": -0.85}, "work_function_eV": {"the_layer_alone": 4.59, "with_it": 4.88}, "wavenumbers_cm-1": "25 32 39 148 152 161 294 298 431 786 888 900", "structure_Å": "F1 0.00 0.00 4.37; Si2 1.16 0.16 3.28; F3 1.77 1.62 3.46; F4 2.32 -0.86 3.71; Si(l) 0.34 -0.23 1.14"}, "run_times": ["a search for a fragment's layers with the learned potential PET-MAD (124 atoms): 2,722 s on 16 vCPUs (AMD EPYC).", "anneals by molecular dynamics, and relaxations with a learned potential, and not DFT (112 atoms): 115 s on one shared H100.", "relaxations with a learned potential, and not DFT, 2 runs (112 to 116 atoms): 2 to 27 s each on one shared H100.", "rev-vdW-DF2 relaxation of a slab in our DFT code, 10 runs (112 to 116 atoms): 84 to 254 s each on 16 vCPUs (AMD EPYC, Intel Xeon).", "rev-vdW-DF2 single point on a slab in our DFT code, with a search for lower electronic states, 3 runs (112 to 116 atoms): 136 to 399 s each on 16 vCPUs (AMD EPYC, Intel Xeon).", "a search for a fragment's poses with the learned potential PET-MAD (116 atoms): 597 s on 16 vCPUs (Intel Xeon).", "r²SCAN+rVV10 single point on a slab in our DFT code, with a search for lower electronic states, 2 runs (112 to 116 atoms): 211 to 225 s each on 16 vCPUs (AMD EPYC).", "optB88-vdW single point on a slab in our DFT code, with a search for lower electronic states, 2 runs (112 to 116 atoms): 63 to 118 s each on 16 vCPUs (AMD EPYC, Intel Xeon).", "RPBE single point on a slab in our DFT code, with a search for lower electronic states, 2 runs (112 to 116 atoms): 43 to 96 s each on 16 vCPUs (AMD EPYC, Intel Xeon).", "rev-vdW-DF2 force constants of an adsorbate by finite differences in our DFT code (116 atoms): 994 s on 16 vCPUs (Intel Xeon)."]}